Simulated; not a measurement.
{"formula": "ScCoIrAl", "space_group": "F-43m", "property": "optical response and colour of a metal", "method": {"name": "r²SCAN", "program": "dft", "known_error": "In our tests on 21 metals, its reflectance near 633 nm missed the measured one by 4 percentage points in the median, but by 19 to 28 in copper, TiN and AuAl₂, and in an earlier test by 38 in VN."}, "notes": ["The spectrum is that of independent particles, without local fields or spin–orbit coupling. The free electrons' damping isn't calculated, but taken as 0.1 eV. The transitions between bands are smeared by 0.1 eV, and their lifetimes, which would smooth peaks and dips, are left out.", "A reflectance is a flat surface's at normal incidence, and the colour is that of its mirror reflection in daylight. They and ε are means over polarisations. The film is free-standing and has that mean ε, and the sunlight is AM1.5G. The sphere is far smaller than the wavelength, and a value for a range is a mean over photon energy. The dip is the lowest clear local minimum from 390 to 750 nm, and its place is only rough.", "These are the figures of the magnetic order that is given, and can change much with that order. The plasma energy and colour can be far off if the moments are false. Its magnetic order, with its orbitals, has less symmetry than the structure, and so adds to any difference between polarisations. Domains, or warmth, would average that part out.", "The remaining notes are on the crystal's structure and ground state.", "r²SCAN puts the magnetic metals Cr, Fe and Co too low in energy beside many of their compounds, so one that has been made can seem unstable, most of all where that element is among its competing phases.", "r²SCAN can give a metal moments that are too large, or that the real one lacks, and can choose the wrong order."], "caution": "Some of these results are doubtful; see the notes after them.", "structure": {"cell": {"a": 6.114}, "sites": [["Sc", "4a", 0, 0, 0], ["Co", "4c", 0.25, 0.25, 0.25], ["Ir", "4d", 0.75, 0.75, 0.75], ["Al", "4b", 0.5, 0.5, 0.5]], "relaxed_in": "r²SCAN", "starting_structure": "a calculated one from the Open Quantum Materials Database"}, "values": {"unscreened_plasma_energy_of_free_electrons_eV": null, "lowest_plasmon_eV": null, "interband_onset_eV": null, "reflectance_percent": {"450 nm": 39, "550 nm": 46, "633 nm": 46, "650 nm": 47}, "permittivity_at_633_nm": {"ε1": 0.73, "ε2": 13}, "dip_in_reflectance": {"wavelength_nm": 400, "reflectance_percent": 34}, "interband_ε2": {"0.5 eV": 44, "0.75 eV": 60, "1 eV": 53, "1.25 eV": 48, "1.5 eV": 32, "2 eV": 13, "3 eV": 8.9, "5 eV": 12}, "colour_CIELAB": {"L*": 74, "a*": -6, "b*": 5, "C*": 8}, "sunlight_absorbed_by_an_opaque_piece_percent": 44, "daylight_through_a_10_nm_film_percent": 30, "width_of_hyperbolic_range_eV": null, "absorption_of_a_small_sphere_in_water_um2_per_um3": {"400 to 700 nm": 18, "700 to 1350 nm": 4.4}, "mean_interband_ε2_from_800_to_2500_nm": 49}, "ground_state": {"method": "r²SCAN", "program": "dft", "energy_above_hull_meV_per_atom": 51, "magnetic_order": "antiferromagnetic"}, "notes_on_the_results": {"notes": ["In this method it is a semimetal, whose few free carriers depend on how the Fermi level is smeared. Their plasma energy comes out about 1.4 eV, which is too rough to count as a value, and the plasmon gets none either.", "Up to 8 eV, the mean ε₂ of the transitions between bands has local peaks of 62 at 0.8 eV, 17 at 2.3 eV, 15 at 4.7 eV and 7.5 at 7.5 eV. It is already over 1 at 0.3 eV, the lowest energy that is looked at, so no onset is given.", "At 633 nm, by axis, ε is −0.67 + 13i at 55° from b, 1.4 + 13i at 45° from a and 1.4 + 13i at 35° from b. Depending on the polarisation, the reflectance runs from 45 to 48%, a contrast of 3 points.", "Between 0.5 and 5 eV, a small sphere of it in water absorbs with its most prominent peak at 2.72 eV, where its cross-section for each volume is 24 μm² per μm³ and ε is 0.92 + 9.0i. By 5 eV that cross-section has risen further, to 40. The sphere's plasmon needs ε₁ near −3.5 and a small ε₂.", "From 2.39 eV to 2.68 eV, ε₁ is negative for one polarisation and positive for another, and that is the widest of several such stretches. But to count as hyperbolic it has to be larger in size than ε₂ in both, and no such range is 0.05 eV wide. Within that stretch it comes nearest at 2.44 eV, where ε is −1.4 + 16i at 55° from b and 1.1 + 15i at 38° from a.", "The order of its spins splits polarisations that the structure makes alike, so its contrast between polarisations and any hyperbolic range may owe something to that order, and aren't given as values.", "The remaining notes are on the crystal's structure and ground state.", "In its magnetic order, a distortion strains the crystal by up to 0.2%, which is averaged out in the structure that is given."]}, "run_times": {"this_property": ["r²SCAN single point with independent-particle optics (8 atoms, 864 k-points, 115 bands, k·p interpolation between the k-points, spin-polarised): 89 s on 16 vCPUs (Intel Xeon)."]}}